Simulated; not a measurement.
{"title": "SiHCl(g) → SiHCl*, at two bonded surface atoms (bare Si and bare C) on otherwise H-covered 4H-SiC(11-20)", "sort": "addition to dangling bonds", "process": "epitaxy on 4H-SiC from the vapour, or its doping, pretreatment or contamination", "equation": "SiHCl(g) → SiHCl*", "surface": "H-covered 4H-SiC(11-20): the unreconstructed a-plane. Each dangling bond bears H, except at the reacting site. The site is two bonded surface atoms (Si and C), which are bare. What it costs to uncover a site isn't counted. In the equation, * marks a group on the surface.", "molecules": ["chlorosilylene"], "series": [{"series": "addition to dangling bonds, as the face changes (reaction: SiHCl(g) → SiHCl*; crystal: 4H-SiC; cover of the other sites: H)", "what_changes": "the face", "here": "(11-20), at two bonded surface atoms (bare Si and bare C)"}, {"series": "addition to dangling bonds, as the reaction changes (crystal: 4H-SiC; face: (11-20); cover of the other sites: H; at two bonded surface atoms (bare Si and bare C))", "what_changes": "the reaction", "here": "SiHCl(g) → SiHCl*"}], "method": {"slab": "The slab has 5 atomic layers, and was built at the bulk's r²SCAN+rVV10 lattice constants. Its lowest layer is held, as is the underside's ending of H. The top's reconstruction and cover were chosen, and weren't tested against others. For this record DFT relaxed all but the 32 held atoms of the slab's 110 (Si₄₀C₄₀H₃₀), in a periodic cell of 10.65 by 10.07 Å at 90° (1.07 nm²) that is 25 Å high.", "dft": "Plane-wave PAW DFT in our DFT code, with a cutoff of 510 eV (around which the plane waves fade out), a 2×2 mesh of k-points shifted from Γ by 0.5 and 0.5 of a step, Gaussian smearing of 0.02 eV and a dipole correction. Each gas is one molecule in a box, at the same cutoff. Structures were converged on r²SCAN+rVV10's own forces, to 0.03 eV/Å unless a doubt says otherwise, by our optimiser, in which a learned potential only chooses the next point. Each energy is then a single point with a search for lower electronic states, magnetic ones included. The values in HSE06-D3(BJ), rev-vdW-DF2, RPBE and ωB97M-V are such single points on r²SCAN+rVV10's structures, and not those methods' own minima or saddles. RPBE has no dispersion term, so can put a state that dispersion binds, as it does a large adsorbed molecule, far too high.", "search": "Paths were searched with the potential PET-MAD (PET-MAD-S 1.6, learned from r²SCAN without spin), with D3(BJ) added. From 1 choice of reacting atoms it relaxed 112 poses with the bonds half made, tried to climb from 9 of them to saddles, and drove the bonds from 10 other starts, and found 8 paths, repeats included. One of the lowest paths was then tried in DFT. A lower path, or another reaction altogether, may exist. Any barrier between the gas and the path's start wasn't searched for in DFT.", "zero_point_terms": "They are harmonic, from the vibrations of 14 atoms at and around the reacting bonds, with all the others held. Each is for r²SCAN+rVV10's own states, and needn't suit a method whose value is between others."}, "known_errors": ["This sort of step missed our check against measurements. Against the measured activation energy of acetylene's sticking on Si(001), with zero-point terms added and the lowest of our mechanisms, r²SCAN+rVV10 was 0.50 eV too low (311% of its size). On the same structures the error was 0.48 eV (302%) in HSE06-D3(BJ), 0.41 eV (255%) in rev-vdW-DF2, 0.01 eV (6%) in RPBE. An apparent activation energy of sticking is only a rough measure of the saddle's energy from the gas.", "In 94 random steps of this kind, a second search with two to four times the tries found a path more than 0.1 eV lower, or one with no barrier, in 6, where barriers averaged 1.0 eV. Six slower ones hadn't ended, and neither search can find a mechanism that wasn't among its routes.", "On our structures, mostly of non-metals, VASP's single points repeated 133 of r²SCAN+rVV10's barriers to 0.008 eV on average (1% of their mean size), and 159 reaction energies to 0.012 eV (1%). A finer k-mesh moved such values by under 0.01 eV on average (under 1%), and by 0.17 eV at most.", "Energies are electronic ones, extrapolated to no smearing, with no zero-point, thermal or entropy terms and no spin–orbit coupling. They hold for this slab and coverage, and the slab's size wasn't varied for this case."], "reacting_bonds": {"site_and_mechanism": "the Si atom bridges the two sites", "bonds_to_form": ["Si111–Si9", "Si111–C8"]}, "outcome": "No barrier was found along this path. DFT followed it downhill to the reacted state. It starts 0.41 eV below the reactants apart, with the gas's nearest atom 3.3 Å from one of the surface's.", "values": [{"quantity": "barrier from the path's start to its end", "definition": "No saddle was found, in r²SCAN+rVV10. The other methods didn't test that.", "eV": {"r²SCAN+rVV10": 0.0}}, {"quantity": "reaction energy", "definition": "The energy of the path's end less that of the reactants apart. It's negative where the step releases energy. The product is the minimum in which this path ends, and may not be the lowest.", "eV": {"r²SCAN+rVV10": -2.98, "HSE06-D3(BJ)": -3.13, "rev-vdW-DF2": -2.63, "RPBE": -2.02, "ωB97M-V": -2.74}, "agreement": "The slab's 4 methods with dispersion agree on the sign, and span 0.50 eV, or 17% of r²SCAN+rVV10's value. RPBE, without dispersion, has the same sign as r²SCAN+rVV10.", "zero_point_term_to_add_eV": {"r²SCAN+rVV10": 0.14}}], "states": {"about": "All of these are r²SCAN+rVV10's, unless a key names another method. An atom's number is its place in the cell, and a bonded neighbour is any atom within about 1.3 times the sum of the covalent radii, which at a saddle can be a mere contact. Energies count from the surface before the step, with any arriving gas far away. Stiff vibrations are the harmonic ones above 1300 cm⁻¹, of the atoms around the reacting bonds alone. A slab's gap and edges are those of the whole thin slab at its k-points, surface states and underside included, so they aren't the material's own. Those points omit Γ, so they can overstate even the slab's gap, and serve only to compare states. Where a molecule has no bound empty level, its LUMO is a state of its box. The dipole is the whole cell's, and is positive where its positive end is on top.", "in_order": [{"state": "the surface before the step", "is": "a minimum", "stiff_vibrations_per_cm": [2137, 2199, 3047], "bonded_neighbours_Å": {"C8": "Si9 1.73, Si6 1.82, Si26 1.84", "Si9": "C8 1.73, C11 1.83, C23 1.83"}, "bader_charges_e": {"C8": -2.76, "Si9": 2.71}, "gap_eV": {"r²SCAN+rVV10": 2.04, "HSE06-D3(BJ)": 2.71}, "band_edges_from_the_vacuum_eV": {"r²SCAN+rVV10": {"highest_filled": -5.06, "lowest_empty": -3.02}, "HSE06-D3(BJ)": {"highest_filled": -5.43, "lowest_empty": -2.73}}, "dipole_e_Å": -0.06}, {"state": "the arriving gas", "is": "a molecule of SiHCl", "stiff_vibrations_per_cm": [2000], "bonded_neighbours_Å": {"Si111": "H113 1.53, Cl112 2.08"}, "bader_charges_e": {"Si111": 1.45}, "homo_lumo_gap_eV": {"r²SCAN+rVV10": 2.43, "HSE06-D3(BJ)": 3.25}}, {"state": "the path's start", "is": "no minimum, but the point from which DFT's free relaxation began, as the potential's search placed it", "energy_eV": -0.41, "lengths_Å": {"Si111–Si9": 3.92, "Si111–C8": 3.69}}, {"state": "the path's end", "is": "a minimum", "energy_eV": -2.98, "lengths_Å": {"Si111–Si9": 2.26, "Si111–C8": 1.9}, "stiff_vibrations_per_cm": [2202, 2217, 2237, 3037], "bonded_neighbours_Å": {"C8": "Si26 1.88, Si6 1.88, Si111 1.90, Si9 1.90", "Si9": "C23 1.87, C11 1.88, C8 1.90, Si111 2.26", "Si111": "H113 1.48, C8 1.90, Cl112 2.07, Si9 2.26"}, "bader_charges_e": {"C8": -2.88, "Si9": 2.18, "Si111": 2.08, "sum over the atoms from the gas": 0.63}, "gap_eV": {"r²SCAN+rVV10": 3.24, "HSE06-D3(BJ)": 3.84}, "dipole_e_Å": -0.2}]}, "structures": {"about": "Positions in Å of the reacting groups and the atoms that hold them, with the vacuum along +z. The slab is periodic in its plane, so two bonded atoms may be printed a cell apart. The minima and saddles are r²SCAN+rVV10's.", "the path's start": "Si6 6.22 2.56 13.35; C8 6.21 4.38 13.34; Si9 4.65 5.11 13.10; C11 4.46 6.91 13.31; C23 3.53 4.39 11.84; Si26 7.11 5.04 11.87; Si111 5.50 4.93 16.92; Cl112 5.35 3.35 18.29; H113 6.93 5.28 17.32", "the path's end": "Si6 6.20 2.51 13.28; C8 6.22 4.38 13.37; Si9 4.44 5.05 13.32; C11 4.47 6.93 13.31; C23 3.52 4.39 11.83; Si26 7.13 5.04 11.87; Si111 5.67 4.66 15.17; Cl112 6.08 3.25 16.62; H113 6.03 5.91 15.88"}, "run_times": ["relaxations with the learned potential PET-MAD and D3(BJ) (110 atoms): 23 s on 8 vCPUs (AMD EPYC).", "search for the step's paths with the learned potential PET-MAD and D3(BJ) (113 atoms): 1,915 s on 16 vCPUs (AMD EPYC).", "r²SCAN+rVV10 relaxation in our DFT code, with the learned potential PET-MAD choosing the steps (110 atoms): 72 s on 16 vCPUs (Intel Xeon).", "r²SCAN+rVV10 single point in our DFT code, with a search for lower electronic states, 3 runs (110 to 113 atoms): 68 to 93 s each on 16 vCPUs (AMD EPYC).", "r²SCAN+rVV10 relaxation of a molecule in our DFT code, with the learned potential PET-MAD choosing the steps (3 atoms): 22 s on 8 vCPUs (Intel Xeon).", "r²SCAN+rVV10 single point of a molecule in our DFT code, with a search for lower electronic states (3 atoms): 26 s on 8 vCPUs (AMD EPYC).", "r²SCAN+rVV10 search for saddles and their ends in our DFT code, with the learned potential PET-MAD choosing the steps (113 atoms): 129 s on 16 vCPUs (AMD EPYC).", "rev-vdW-DF2 single point of a molecule in our DFT code, with a search for lower electronic states (3 atoms): 26 s on 8 vCPUs (AMD EPYC).", "RPBE single point of a molecule in our DFT code, with a search for lower electronic states (3 atoms): 14 s on 8 vCPUs (AMD EPYC).", "HSE06-D3(BJ) single point of a molecule in our DFT code, with a search for lower electronic states (3 atoms): 21 s on 8 vCPUs (AMD EPYC).", "ωB97M-V single point of a molecule in our DFT code, with a search for lower electronic states (3 atoms): 48 s on 8 vCPUs (AMD EPYC).", "rev-vdW-DF2 single point in our DFT code, with a search for lower electronic states, 2 runs (110 to 113 atoms): 36 to 41 s each on 16 vCPUs (AMD EPYC).", "RPBE single point in our DFT code, with a search for lower electronic states, 2 runs (110 to 113 atoms): 37 to 43 s each on 16 vCPUs (AMD EPYC).", "HSE06-D3(BJ) single point in our DFT code, with a search for lower electronic states, 2 runs (110 to 113 atoms): 262 to 622 s each on 16 vCPUs (AMD EPYC, Intel Xeon).", "ωB97M-V single point in our DFT code, with a search for lower electronic states, 2 runs (110 to 113 atoms): 1,507 to 1,570 s each on 16 vCPUs (AMD EPYC).", "r²SCAN+rVV10 force constants by finite differences in our DFT code, 2 runs (110 to 113 atoms): 827 to 1,197 s each on 16 vCPUs (Intel Xeon).", "r²SCAN+rVV10 force constants by finite differences in our DFT code (3 atoms): 46 s on 8 vCPUs (AMD EPYC)."]}